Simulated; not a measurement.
{"material": "amorphous SiO₂/largely crystalline HfO₂ with an oxide layer of 75% Ca and 25% Mg", "family": "dipole layers between amorphous silica and largely crystalline hafnia", "design": {"dopant": "Ca", "codopant": "Mg", "share": 25}, "added_cations_1e14_per_cm2": {"Ca": 5.44, "Mg": 1.81}, "method": "Learned potentials made this structure. NEP89 quenched the two films, and PET-MAD relaxed them, and then, with every mass set to 25 u, melted the middle of the stack at 5000 K, held it at 3200 K for 4.5 ps, cooled it to 1400 K in 9 ps and then to 100 K, and relaxed it. r²SCAN at 500 eV (PAW, Γ point, dipole correction) then relaxed it for up to 12 steps, towards 0.12 eV/Å. Atoms tagged 0 stayed where the potentials put them, and those tagged 2 moved as one body. The undoped stacks' and crystalline oxides' values were calculated beforehand in the DFT code, with the same PAW files. A threshold shift is the vacuum step of a blank, which is the same stack with a layer of HfO₂, less this stack's.", "check_against_measurements": "This method missed its check: for six elements, differences between mean shifts were 0.32 V off, where 0.25 was allowed and predicting no change gives 0.44. That supports a large change's direction, and not its size. The other quantities are unchecked. No measured shift was compared for Ca.", "limits": "There is no silicon channel, gate metal or fixed charge, and the layer was put at the interface by hand. The potentials have no explicit long-range electrostatics. PET-MAD's energies favour large dipoles more than r²SCAN's do, so it probably exaggerates differences between layers. The slab's free faces can set its gap. The melt's height is fixed by an assumed volume for each oxide, which the added thickness mostly repeats.", "note": "This is one small glass. Its step scatters from glass to glass by 0.6 to 1.2 V, depending on the layer, so only the mean of many is a prediction. A state's shares are as the DFT code divides it among the atoms, and another division would give other shares.", "zero_of_the_shifts": "The blank only adds HfO₂ to HfO₂, which should shift nothing, yet its vacuum step lies 0.26 ± 0.05 V from that of the stack with no layer, for an unknown cause. So the zero of these shifts is unsure by about that much, and those from the blank were mostly more negative than the measured ones.", "threshold_shift_of_all_cells_V": {"mean": -0.756, "standard_error": 0.079, "cells": 127, "mean_from_the_stack_with_no_layer": -0.495}, "r2SCAN": {"vacuum_step_hafnia_less_silica_eV": -0.312, "slab_gap_eV": 4.095, "highest_filled_state_shares": {"O": 0.93, "Si": 0.0, "Hf": 0.05, "Mg": 0.0, "Ca": 0.02}, "lowest_empty_state_shares": {"O": 0.67, "Si": 0.21, "Hf": 0.04, "Mg": 0.01, "Ca": 0.07}, "threshold_shift_V": -1.276, "largest_force_left_eV_per_angstrom": 0.997, "dopants": {"Ca": {"effective_coordination_number": 4.61, "oxygen_bond_angstrom": 2.314, "share_of_its_oxygens_on_Si": 0.6, "share_of_its_oxygens_on_Hf": 0.52}, "Mg": {"effective_coordination_number": 4.38, "oxygen_bond_angstrom": 2.02, "share_of_its_oxygens_on_Si": 0.33, "share_of_its_oxygens_on_Hf": 0.78}}, "Si_O_Si_bridges": 42, "oxygens_on_one_Si": 12, "O_O_bonds": 0}, "structure_from_the_learned_potentials": {"cell_angstrom": [10.5, 10.5, 28.0], "elements": "O Si O O Si O O O O O O O Si Si O O Si Si O O Si O O O O O O Si Si O Si Si O Si Si Si O Si O O O Si Si O O O O O Si Si O O Si Si O O O O O O Si O O O O Si O O O O Si O O O O Hf O O Hf O O O O O O O Hf O O O O O O Hf O O O O Hf O O O Hf Hf O O Hf Hf O O O O O O O O Hf O Hf O Hf Hf O Hf O Hf O Hf O Hf Hf O Hf O O Hf O Hf Hf O O Hf O Hf Mg Ca O O Ca O Mg O Ca Ca O O O Ca Ca O", "tags": "1110101000100111000001001001111110110001010111110001001000010100101100101222221122111122212121221122121111222111111212221222212121112121222112111111111111111111", "positions_angstrom": [[2.853, 5.612, 10.301], [2.051, 5.954, 11.708], [8.542, 0.44, 12.231], [10.174, 3.996, 5.061], [5.679, 1.327, 13.618], [6.128, 1.006, 5.538], [5.534, 1.333, 9.971], [4.032, 7.667, 8.162], [0.287, 7.834, 7.376], [8.171, 8.088, 7.726], [4.707, 0.982, 14.816], [9.475, 1.37, 5.452], [5.433, 10.312, 6.433], [3.167, 4.254, 9.402], [9.897, 8.665, 9.757], [7.456, 8.481, 11.757], [9.619, 8.668, 8.126], [2.504, 10.096, 6.694], [2.319, 4.42, 5.439], [2.261, 8.677, 5.892], [0.765, 8.012, 5.832], [7.038, 6.828, 9.868], [1.303, 0.606, 6.321], [10.314, 9.224, 5.221], [0.957, 7.242, 11.717], [5.412, 8.695, 6.115], [7.575, 3.194, 5.362], [0.546, 2.423, 13.321], [2.871, 10.11, 11.572], [4.323, 3.53, 10.265], [7.052, 6.89, 11.533], [7.411, 9.843, 12.582], [9.966, 4.083, 9.704], [4.936, 7.294, 6.858], [4.555, 2.078, 10.966], [0.644, 3.638, 10.687], [6.409, 2.52, 7.665], [6.594, 1.3, 8.726], [6.242, 6.45, 7.305], [1.851, 3.326, 9.657], [8.523, 5.543, 8.284], [0.815, 8.348, 10.544], [10.264, 0.127, 6.105], [8.041, 1.213, 9.307], [0.304, 2.357, 11.617], [2.88, 6.012, 13.065], [5.594, 6.587, 12.153], [8.04, 5.905, 12.379], [9.132, 2.937, 5.769], [0.816, 5.0, 5.693], [6.099, 10.469, 7.916], [1.809, 7.747, 9.45], [6.217, 2.586, 6.04], [9.75, 4.507, 8.158], [1.439, 7.283, 18.35], [9.269, 3.171, 7.373], [0.504, 5.069, 7.291], [4.152, 6.164, 5.981], [0.719, 6.55, 5.128], [3.728, 9.113, 10.541], [3.755, 4.588, 6.212], [3.228, 1.157, 11.204], [2.544, 9.824, 8.286], [3.454, 4.271, 7.775], [1.273, 9.832, 11.06], [7.463, 6.754, 8.298], [3.035, 9.711, 13.09], [5.903, 10.486, 12.642], [3.888, 0.28, 6.292], [4.923, 3.544, 5.713], [3.147, 8.58, 9.119], [9.679, 10.195, 7.568], [3.861, 9.244, 17.197], [2.689, 2.426, 20.919], [10.463, 2.418, 21.114], [4.093, 7.668, 21.41], [2.721, 0.669, 22.87], [7.972, 0.67, 22.871], [0.232, 4.053, 17.018], [4.648, 4.37, 15.049], [10.457, 5.914, 21.119], [7.967, 4.169, 22.885], [0.978, 5.013, 15.471], [9.094, 7.91, 18.87], [1.47, 4.231, 18.551], [8.517, 4.187, 19.385], [9.34, 4.165, 21.41], [2.717, 4.166, 22.88], [0.282, 0.663, 22.929], [0.858, 9.459, 17.215], [2.68, 5.912, 20.922], [6.462, 5.674, 17.475], [7.93, 5.912, 20.924], [7.906, 6.016, 18.753], [7.939, 2.428, 20.924], [10.463, 9.413, 21.111], [1.278, 2.154, 16.856], [9.582, 5.692, 17.55], [1.43, 2.417, 22.502], [7.969, 7.666, 22.875], [3.811, 7.68, 19.305], [5.528, 7.672, 22.939], [5.228, 7.653, 17.342], [10.434, 0.8, 17.562], [0.371, 0.877, 13.818], [6.483, 2.896, 17.426], [4.093, 4.169, 21.409], [6.681, 2.42, 22.507], [5.209, 9.417, 21.118], [3.813, 2.532, 17.127], [9.112, 0.559, 19.153], [9.309, 7.473, 15.53], [6.535, 7.682, 19.057], [3.975, 4.139, 19.241], [6.754, 9.23, 17.045], [0.278, 7.666, 22.934], [5.005, 4.188, 16.985], [5.533, 0.669, 22.932], [9.345, 7.664, 21.407], [5.526, 4.169, 22.938], [7.508, 9.478, 18.872], [4.098, 0.671, 21.406], [2.717, 7.665, 22.877], [6.677, 5.918, 22.51], [5.214, 2.421, 21.117], [7.812, 2.352, 18.762], [5.206, 5.92, 21.123], [10.298, 7.661, 17.243], [2.687, 9.416, 20.921], [2.764, 5.878, 18.839], [8.845, 1.026, 14.339], [9.328, 2.617, 17.432], [1.429, 9.413, 22.502], [3.879, 5.999, 17.197], [7.939, 9.416, 20.922], [2.657, 2.328, 18.711], [0.275, 4.164, 22.936], [9.35, 0.665, 21.404], [6.679, 9.417, 22.504], [1.394, 0.686, 19.011], [9.143, 0.282, 16.114], [1.425, 5.913, 22.506], [5.678, 7.539, 15.388], [2.551, 9.409, 18.695], [2.71, 4.57, 14.514], [9.815, 5.739, 13.894], [7.799, 9.677, 14.146], [9.718, 3.105, 13.981], [9.713, 0.663, 10.395], [6.585, 0.698, 18.992], [7.515, 8.341, 15.452], [7.054, 2.008, 14.145], [6.022, 4.612, 13.28], [5.263, 0.729, 17.128], [5.147, 2.449, 12.461], [0.918, 4.765, 11.821], [2.019, 2.888, 13.731], [2.513, 0.862, 14.873], [4.406, 7.881, 13.559], [3.825, 0.63, 19.221]]}, "structure_after_r2SCAN": {"cell_angstrom": [10.5, 10.5, 28.0], "elements": "O Si O O Si O O O O O O O Si Si O O Si Si O O Si O O O O O O Si Si O Si Si O Si Si Si O Si O O O Si Si O O O O O Si Si O O Si Si O O O O O O Si O O O O Si O O O O Si O O O O Hf O O Hf O O O O O O O Hf O O O O O O Hf O O O O Hf O O O Hf Hf O O Hf Hf O O O O O O O O Hf O Hf O Hf Hf O Hf O Hf O Hf O Hf Hf O Hf O O Hf O Hf Hf O O Hf O Hf Mg Ca O O Ca O Mg O Ca Ca O O O Ca Ca O", "tags": "1110101000100111000001001001111110110001010111110001001000010100101100101222221122111122212121221122121111222111111212221222212121112121222112111111111111111111", "positions_angstrom": [[2.82, 5.645, 10.239], [2.092, 5.993, 11.679], [8.835, 0.21, 12.311], [10.174, 3.996, 5.061], [5.894, 1.278, 13.287], [6.128, 1.006, 5.538], [5.385, 1.387, 9.788], [4.032, 7.667, 8.162], [0.287, 7.834, 7.376], [8.171, 8.088, 7.726], [4.923, 0.664, 14.36], [9.475, 1.37, 5.452], [5.433, 10.312, 6.433], [3.149, 4.267, 9.392], [9.907, 8.67, 9.747], [7.678, 8.455, 11.526], [9.619, 8.668, 8.126], [2.504, 10.096, 6.694], [2.319, 4.42, 5.439], [2.261, 8.677, 5.892], [0.765, 8.012, 5.832], [6.924, 6.833, 9.779], [1.303, 0.606, 6.321], [10.314, 9.224, 5.221], [1.01, 7.282, 11.714], [5.412, 8.695, 6.115], [7.575, 3.194, 5.362], [0.503, 2.457, 13.411], [2.896, 10.143, 11.49], [4.311, 3.614, 10.284], [6.974, 6.978, 11.399], [7.51, 9.793, 12.362], [9.977, 4.05, 9.699], [4.936, 7.294, 6.858], [4.556, 2.13, 10.899], [0.646, 3.627, 10.71], [6.409, 2.52, 7.665], [6.594, 1.3, 8.726], [6.242, 6.45, 7.305], [1.854, 3.298, 9.69], [8.523, 5.543, 8.284], [0.825, 8.382, 10.534], [10.264, 0.127, 6.105], [8.0, 1.185, 9.402], [0.198, 2.421, 11.712], [2.966, 6.0, 13.006], [5.494, 6.907, 11.974], [7.866, 5.882, 12.196], [9.132, 2.937, 5.769], [0.816, 5.0, 5.693], [6.099, 10.469, 7.916], [1.813, 7.765, 9.442], [6.217, 2.586, 6.04], [9.75, 4.507, 8.158], [1.534, 6.904, 17.852], [9.269, 3.171, 7.373], [0.504, 5.069, 7.291], [4.152, 6.164, 5.981], [0.719, 6.55, 5.128], [3.772, 9.164, 10.481], [3.755, 4.588, 6.212], [3.232, 1.215, 11.227], [2.544, 9.824, 8.286], [3.454, 4.271, 7.775], [1.3, 9.884, 10.972], [7.463, 6.754, 8.298], [2.999, 9.669, 12.984], [6.146, 10.628, 12.106], [3.888, 0.28, 6.292], [4.923, 3.544, 5.713], [3.154, 8.585, 9.106], [9.679, 10.195, 7.568], [3.903, 8.551, 16.378], [2.888, 1.821, 20.142], [10.663, 1.813, 20.337], [4.293, 7.062, 20.632], [2.921, 0.064, 22.093], [8.172, 0.065, 22.094], [0.04, 3.577, 16.383], [4.688, 3.837, 14.604], [10.656, 5.309, 20.341], [8.166, 3.564, 22.108], [1.119, 5.253, 15.54], [9.329, 7.222, 18.124], [1.36, 3.716, 17.941], [9.002, 3.535, 18.464], [9.54, 3.56, 20.632], [2.917, 3.561, 22.103], [0.482, 0.058, 22.152], [1.04, 8.849, 16.422], [2.88, 5.307, 20.145], [6.367, 5.054, 17.072], [8.13, 5.307, 20.147], [8.019, 5.465, 18.066], [8.139, 1.823, 20.147], [10.663, 8.808, 20.333], [1.283, 1.718, 16.461], [9.278, 5.175, 16.52], [1.63, 1.812, 21.725], [8.169, 7.06, 22.098], [4.013, 7.037, 18.526], [5.728, 7.067, 22.162], [5.336, 7.006, 16.853], [10.673, 0.089, 16.935], [0.227, 0.924, 13.935], [6.552, 2.301, 16.887], [4.293, 3.564, 20.632], [6.881, 1.815, 21.729], [5.409, 8.812, 20.34], [3.842, 1.895, 16.498], [9.383, 0.058, 18.496], [9.41, 7.252, 14.815], [6.809, 7.132, 18.373], [3.986, 3.574, 18.488], [6.574, 8.659, 16.47], [0.478, 7.061, 22.157], [5.047, 3.572, 16.488], [5.732, 0.064, 22.155], [9.544, 7.058, 20.629], [5.726, 3.564, 22.161], [7.852, 8.907, 17.994], [4.298, 0.066, 20.628], [2.917, 7.06, 22.1], [6.876, 5.313, 21.732], [5.414, 1.816, 20.339], [8.014, 1.711, 18.024], [5.406, 5.315, 20.346], [10.559, 6.952, 16.399], [2.887, 8.811, 20.144], [2.658, 5.294, 18.077], [8.756, 0.657, 14.488], [9.248, 1.764, 16.338], [1.629, 8.808, 21.724], [3.765, 5.406, 16.432], [8.139, 8.811, 20.145], [2.659, 1.748, 18.048], [0.475, 3.559, 22.158], [9.55, 0.06, 20.627], [6.879, 8.812, 21.726], [1.535, -0.007, 18.358], [8.937, -0.74, 16.087], [1.625, 5.308, 21.729], [5.876, 6.81, 14.898], [2.67, 8.736, 17.94], [2.84, 4.626, 14.528], [9.699, 5.577, 13.469], [7.455, 9.579, 13.987], [9.947, 3.39, 14.233], [9.75, 0.682, 10.411], [6.865, 0.075, 18.302], [7.572, 7.916, 14.938], [7.267, 1.857, 13.936], [5.85, 4.927, 13.124], [5.345, 0.107, 16.609], [5.309, 2.468, 12.3], [0.95, 4.81, 11.771], [1.99, 2.934, 13.736], [2.758, 0.906, 14.503], [4.343, 7.936, 13.651], [3.956, 0.044, 18.469]]}, "run_times": ["melt and quench of 2 cells with the learned potential PET-MAD, 64 runs (160 atoms): 1,933 to 5,438 s each on 4 vCPUs (AMD EPYC, Intel Xeon).", "r²SCAN relaxation, 127 runs (160 atoms): 93 to 488 s each on 16 vCPUs (AMD EPYC, Intel Xeon).", "HSE06 single point, 4 runs (160 atoms): 426 to 916 s each on 16 vCPUs (AMD EPYC, Intel Xeon)."]}